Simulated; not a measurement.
{"formula": "AgNO3", "space_group": "R3c", "property": "second-order optical susceptibility", "method": {"name": "r²SCAN perturbation theory to third order, for the electrons at low frequency with the ions held", "program": "The DFT code, with our own scripts for the figures over directions", "known_error": "In our tests on 17 crystals with gaps over 1.5 eV in r²SCAN, a main entry was typically 15% from the one measured with infrared light and at worst 3 times it, in NaNO₂, and small entries were far rougher."}, "notes": ["The response has local fields but no excitons, and keeps r²SCAN's own gap, which is about 2.2 eV on its k-mesh, though a mesh can miss the band edges.", "d is half of χ⁽²⁾, in Voigt's notation with x along a and z along c. Symmetry, and Kleinman's at low frequency, gives the entries that aren't listed, and all change sign in the inverted crystal.", "A powder's d is Kurtz and Perry's root mean square over orientations, which ignores phase matching. The largest d is a size, without its sign.", "Miller's ratio is the powder's d over the cube of the mean linear susceptibility.", "The remaining notes are on the crystal's structure and ground state.", "r²SCAN puts Cu's and Ag's filled d levels too high, so such a compound's gap is typically 0.8 to 1.5 eV too narrow, and can close."], "structure": {"cell": {"a": 5.155, "c": 16.388}, "sites": [["Ag", "6a", 0, 0, 0], ["N", "6a", 0, 0, 0.2246], ["O", "18b", 0.1263, 0.3981, 0.3907]], "relaxed_in": "r²SCAN", "starting_structure": "a calculated one from the Materials Project"}, "values": {"powder_d_pm_per_V": 10.6, "largest_d_with_pump_and_harmonic_polarised_alike_pm_per_V": 15.5, "light_polarised_for_that_d": "at θ = 64° from z and φ = 30° from x", "d_pm_per_V": {"d22": -10.1, "d31": 7.42, "d33": 3.99}, "refractive_indices_for_light_polarised": {"across c": 1.961, "along c": 1.603}, "miller_ratio_pm_per_V": 0.745}, "measured": ["Measured on AgNO3 (Pbca): refractive index 1.729 (at 589 nm).", "Measured on AgNO3 (Pbca): refractive index 1.74 (at 589 nm, single value).", "Measured on AgNO3 (Pbca): refractive index 1.744 (293 K)."], "ground_state": {"method": "r²SCAN", "program": "dft", "energy_above_hull_meV_per_atom": 0, "magnetic_order": "none"}, "run_times": {"this_property": ["r²SCAN DFPT Raman tensors and χ⁽²⁾ with their ground state (10 atoms, 5×5×5 k-mesh, further k-points of its own for the field's response): 60 s on 16 vCPUs (AMD EPYC)."]}}